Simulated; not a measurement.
{"formula": "CoTeSe2", "space_group": "P2_1/m", "property": "lattice thermal conductivity", "of": {"temperature_K": 300}, "method": {"name": "the phonons' Boltzmann equation with three-phonon, four-phonon and isotope scattering but none by electrons, and wave-like tunnelling between branches, on forces from r²SCAN+rVV10", "program": "The DFT code, phono3py 4.13 and FourPhonon 1.3, with our own scripts for the force constants", "known_error": "In our test on six metals, against the lattice's part in published calculations that have the electrons' scattering, three came within 15% and three were about 2 to 4 times too high, and four carbides and nitrides that we checked for their high values were 4 to 9 times too high."}, "notes": ["The crystal is taken as perfectly ordered, and any mixing of its elements on one kind of site, as in a solid solution, would usually lower the conductivity, and greatly if their masses differ widely.", "The conductivity is a mean over directions, for the perfect lattice as it is at 0 K, whether or not that survives to this temperature.", "The force constants were fitted to the forces in 178 randomly displaced supercells, without the long-range forces of Born charges, which need a gap.", "Across weak bonds the value is the least sure: in three layered crystals, other random supercells moved it by 11 to 24%, and the ratio of the best direction to the worst by up to 37%.", "The strongest bonds set the cubic forces' share, which says little of a loosely held atom.", "The carriers' medians are weighted by the heat that each mode carries, and that of the free path needn't be the product of the other two. These medians follow whichever modes still carry the heat, so more scattering can raise them.", "The carriers' speed along a direction is only its part that way, and the figures that name no direction are of the mean.", "Branches are counted from the lowest at each wavevector.", "The phonons' mesh has 1,309 wavevectors, and a listed mode's share of the heat is that of all its equivalent wavevectors together. The modes nearest Γ also stand for the longer waves that the mesh misses, so their shares, and those of the lowest frequencies, depend on the mesh.", "Tunnelling between branches is in the conductivity, and is left out of the shares of the heat and of the medians.", "An element's sites are numbered in the order in which the structure lists them.", "The heat capacity and the diffusivity too are the vibrations' alone.", "The supercells' electrons are smeared by 0.2 eV, which weakens any anomaly that comes from the Fermi surface.", "Wavevectors q are in the reciprocal axes of the conventional cell.", "The values leave out spin–orbit coupling."], "caution": "Some of these results are doubtful; see the notes after them.", "values": {"conductivity_W_per_m_K": 1.6, "conductivity_by_axis_W_per_m_K": {"a": 1.3, "b": 2.8, "c": 0.6}, "principal_conductivities_W_per_m_K": [0.56, 1.3, 2.8], "isotopically_pure_conductivity_W_per_m_K": 1.6, "conductivity_in_100_nm_grains_W_per_m_K": 1.3, "conductivity_by_axis_within_one_100_nm_grain_W_per_m_K": {"a": 1.1, "b": 2.5, "c": 0.44}, "frequency_below_which_heat_is_carried_in_100_nm_grains_cm-1": {"50%": 62, "90%": 157}, "percent_of_heat_by_the_lowest_three_branches_in_100_nm_grains": 42, "lattice_thermal_diffusivity_mm2_per_s": 0.9, "isochoric_heat_capacity_MJ_per_m3_K": 1.73, "heat_carriers": {"median_free_path_nm": 5.6, "median_speed_km_per_s": 1.7, "median_lifetime_ps": 3.4, "percent_of_heat_capacity_that_carries_half_the_heat": 3.7}, "heat_carriers_along_the_best_direction": {"median_speed_km_per_s": 1.6, "median_lifetime_ps": 2.6, "percent_of_heat_capacity_that_carries_half_the_heat": 3.6}, "heat_carriers_along_the_worst_direction": {"median_speed_km_per_s": 0.98, "median_lifetime_ps": 15, "percent_of_heat_capacity_that_carries_half_the_heat": 0.23}, "frequency_below_which_heat_is_carried_cm-1": {"50%": 45, "90%": 144}, "percent_of_heat_by_frequency_cm-1": {"0 to 20": 20, "20 to 40": 26, "40 to 60": 11, "60 to 80": 10, "80 to 100": 10, "100 to 120": 7, "120 to 140": 5, "140 to 160": 3, "160 to 180": 4, "over 180": 4}, "percent_of_heat_by_branch": {"1": 12, "2": 19, "3": 19, "4": 5, "5": 7, "6": 6, "7 to 24": 31}, "modes_that_carry_the_most_heat": [{"branch": 3, "at": "q = (0, 1/17, 0)", "equivalent_wavevectors": 2, "frequency_cm-1": 22, "speed_km_per_s": 4.0, "lifetime_ps": 42, "percent_of_heat": 3.2}, {"branch": 3, "at": "q = (0, 1/17, 1/7)", "equivalent_wavevectors": 4, "frequency_cm-1": 25, "speed_km_per_s": 3.6, "lifetime_ps": 18, "percent_of_heat": 1.8}, {"branch": 1, "at": "q = (0, 0, 1/7)", "equivalent_wavevectors": 2, "frequency_cm-1": 5, "speed_km_per_s": 2.0, "lifetime_ps": 92, "percent_of_heat": 1.7}, {"branch": 3, "at": "q = (0, 0, 1/7)", "equivalent_wavevectors": 2, "frequency_cm-1": 14, "speed_km_per_s": 2.8, "lifetime_ps": 42, "percent_of_heat": 1.5}, {"branch": 2, "at": "q = (1/11, 0, 0)", "equivalent_wavevectors": 2, "frequency_cm-1": 7, "speed_km_per_s": 1.8, "lifetime_ps": 100, "percent_of_heat": 1.5}, {"branch": 3, "at": "q = (1/11, 1/17, 0)", "equivalent_wavevectors": 4, "frequency_cm-1": 24, "speed_km_per_s": 3.3, "lifetime_ps": 13, "percent_of_heat": 1.1}, {"branch": 3, "at": "q = (1/11, 0, 0)", "equivalent_wavevectors": 2, "frequency_cm-1": 18, "speed_km_per_s": 2.9, "lifetime_ps": 28, "percent_of_heat": 1.1}, {"branch": 2, "at": "q = (1/11, 1/17, 0)", "equivalent_wavevectors": 4, "frequency_cm-1": 16, "speed_km_per_s": 2.2, "lifetime_ps": 27, "percent_of_heat": 1.0}], "heat_capacity_weighted_anharmonic_linewidth_percent_of_frequency": 3.8, "cubic_forces_at_classical_thermal_displacements_percent_of_harmonic": 22, "four_phonon_percent_of_heat_carrying_phonons_scattering": 13, "tunnelling_percent_of_conductivity": 7}, "structure": {"cell": {"a": 5.817, "b": 3.625, "c": 8.685, "beta": 97.08}, "sites": [["Co", "2e", 0.238, 0.25, 0.0088], ["Te", "2e", 0.3583, 0.25, 0.564], ["Se", "2e", 0.6217, 0.25, 0.1324], ["Se", "2e", 0.8854, 0.25, 0.8454]], "relaxed_in": "r²SCAN+rVV10", "starting_structure": "a calculated one from the Alexandria database"}, "ground_state": {"method": "r²SCAN+rVV10", "program": "dft", "energy_above_hull_meV_per_atom": 125, "magnetic_order": "none"}, "notes_on_the_results": {"notes": ["The direction of the lowest principal value lies 7° from the normal to a and b.", "In r²SCAN+rVV10 the crystal has no gap, or one of under 0.1 eV. Heat that electrons carry, which is most of a good metal's, is left out, and so is their scattering of phonons. In our test, InAs, InSb and black phosphorus, whose calculated gaps are under 0.1 eV, came within 13% of their measured conductivities. Cu, TiC and θ-TaN came within 15% of the lattice's part in published calculations that have that scattering, but W was 4 times as high. Al was about 2 to 3.5 times as high as published even without it. TiN, HfN, TaC and NbC, which were checked for their high values, were 4 to 9 times as high as published lattice parts.", "The conductivity would be 18% higher without four-phonon scattering, and 5% lower in the relaxation-time approximation.", "Our own correction for the longest sound waves, which phono3py's mesh samples poorly, gives 8% of the conductivity.", "The grains' walls are taken to scatter every phonon. The conductivity in grains includes 0.11 W/(m K) of tunnelling, which was calculated again with the walls' scattering added to the modes' widths. The values by axis within one grain include tunnelling.", "Tunnelling isn't calculated again for the mean values without four-phonon scattering and with one isotope of each element, but is held at 0.11 W/(m K).", "By the fitted force constants, the lowest optical mode at Γ is 42 cm⁻¹, moving the atoms mostly along a, with 63% of its kinetic energy on Te, 26% on Se (14% on Se2 and 13% on Se1) and 11% on Co; and the lowest mode of the waves that double the cell, at q = (0, 0, 1/2), is 16 cm⁻¹, with 61% of its kinetic energy on Se (31% on Se1 and 30% on Se2), 23% on Co and 16% on Te. Under 40 cm⁻¹ the fit can be off by tens of cm⁻¹, and can hide a weak instability. A mode can be low because its atoms are heavy, so these shares needn't show which atom is held most loosely. But a separate calculation by frozen waves gave 6 cm⁻¹ for the lowest mode of the waves that double the cell. So at least one of the two calculations is off there, and the conductivity may be too.", "In its harmonic spectrum, by frozen waves, a mode at Γ or on the zone's boundary is too soft, beside the calculation's noise, to be sure of its frequency or that it's real.", "The remaining notes are on the crystal's structure and ground state.", "The crystal's relaxation began in space group P-1 with 8 atoms in the primitive cell, and ended within 0.03 Å of the higher symmetry of space group P2_1/m."]}, "run_times": {"this_property": ["Drawing of randomly displaced supercells: 3 s on 4 vCPUs (AMD EPYC).", "r²SCAN+rVV10 single point, 182 runs: from 12 s (24 atoms, 36 k-points) to 2.0 min (40 atoms, 3×3×3 k-mesh) on 16 vCPUs, summing to 1.7 h.", "phono3py and FourPhonon, phonon Boltzmann transport with three-phonon scattering and randomly sampled four-phonon processes, after a fit of force constants to given forces (8 atoms, 1,309 three-phonon q-points): 4.9 min on 16 vCPUs (AMD EPYC).", "Together these used 29 vCPU-hours."]}}